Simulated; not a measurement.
{"formula": "C14H24FeKN8", "space_group": "I4/m", "property": "electric field gradients and quadrupole couplings", "method": {"name": "r²SCAN+rVV10", "program": "dft", "known_error": "In our tests on 74 crystals, none a known magnet or with a U, 83 quadrupole couplings lay typically 10% from the measured ones, but small ones can be far off, and in four salts with nearly degenerate d orbitals Fe's Mössbauer splittings were mostly 1.6 to 3 times too large."}, "notes": ["The gradients are for atoms at rest. Vzz is the tensor's principal value of largest size. A coupling is the size of eQVzz/h, for the isotope's tabulated quadrupole moment Q (Stone, IAEA, INDC(NDS)-0833, 2021). A site's number counts its element's sites in the structure's order.", "The gradients are those of the magnetic state, whose order, uneven filling of the orbitals or slight distortion can give a site a gradient or an asymmetry that the structure's symmetry forbids. Where it makes a site's atoms differ, the largest is given. An NQR line leaves out the hyperfine field of that order, which would split it.", "Our tests had no ²H, and no ¹⁴N in a molecule. Where water or a CH₃, NH₃ or NH₄ group turns, a measured coupling is an average, and can be far smaller.", "The remaining notes are on the crystal's structure and ground state.", "Without a U, the gap in r²SCAN+rVV10 of a compound with moments on an open d shell can be several times too narrow.", "r²SCAN+rVV10 can choose the wrong magnetic order, or give one to a crystal that really has none."], "caution": "The crystal's structure or ground state is in some doubt; see the notes after the results.", "values": {"sites": {"K": {"Vzz_1e21_V_per_m2": -1.67, "asymmetry": 0.18, "isotope": "39K", "quadrupole_coupling_size_MHz": 2.43, "highest_NQR_line_MHz": 1.22}, "Fe": {"Vzz_1e21_V_per_m2": -12.6, "asymmetry": 0.2}, "C1": {"Vzz_1e21_V_per_m2": -5.57, "asymmetry": 0.01}, "C2": {"Vzz_1e21_V_per_m2": -5.69, "asymmetry": 0.01}, "C3": {"Vzz_1e21_V_per_m2": 4.1, "asymmetry": 0.07}, "N1": {"Vzz_1e21_V_per_m2": 0.03, "asymmetry": 0.61, "Vzz_axis": "at right angles to c", "isotope": "14N", "quadrupole_coupling_size_MHz": 0.015, "highest_NQR_line_MHz": 0.014}, "N2": {"Vzz_1e21_V_per_m2": -7.78, "asymmetry": 0.24, "Vzz_axis": "along c (towards a neighbouring C)", "isotope": "14N", "quadrupole_coupling_size_MHz": 3.84, "highest_NQR_line_MHz": 3.11}, "N3": {"Vzz_1e21_V_per_m2": -7.37, "asymmetry": 0.14, "Vzz_axis": "at right angles to c (towards a neighbouring C)", "isotope": "14N", "quadrupole_coupling_size_MHz": 3.64, "highest_NQR_line_MHz": 2.86}, "H1": {"Vzz_1e21_V_per_m2": 2.66, "asymmetry": 0.09, "isotope": "2H", "quadrupole_coupling_size_MHz": 0.184, "highest_NQR_line_MHz": 0.142}, "H2": {"Vzz_1e21_V_per_m2": 2.77, "asymmetry": 0.08, "isotope": "2H", "quadrupole_coupling_size_MHz": 0.191, "highest_NQR_line_MHz": 0.147}, "H3": {"Vzz_1e21_V_per_m2": 2.78, "asymmetry": 0.09, "isotope": "2H", "quadrupole_coupling_size_MHz": 0.192, "highest_NQR_line_MHz": 0.148}}}, "structure": {"cell": {"a": 8.65, "c": 11.975}, "sites": [["K", "2a", 0, 0, 0], ["Fe", "2b", 0, 0, 0.5], ["C", "4e", 0, 0, 0.3386], ["C", "8h", 0.3206, 0.3683, 0], ["C", "16i", 0.0818, 0.614, 0.1779], ["N", "4d", 0, 0.5, 0.25], ["N", "4e", 0, 0, 0.2413], ["N", "8h", 0.214, 0.2855, 0], ["H", "16i", -0.0028, 0.6682, 0.1232], ["H", "16i", 0.0523, 0.3324, 0.3707], ["H", "16i", 0.1358, 0.7, 0.2314]], "relaxed_in": "r²SCAN+rVV10", "starting_structure": "a measured one from the Crystallography Open Database"}, "ground_state": {"method": "r²SCAN+rVV10", "program": "dft", "energy_above_hull_meV_per_atom": 189, "magnetic_order": "ferromagnetic", "kind_of_order_is_decided_in_this_method": false}, "notes_on_the_results": {"notes": ["By Löwdin's projections, N1's p orbital along the axis of Vzz holds 1.22 electrons, and the two across it 1.23 each on average; N2's p orbital along the axis of Vzz holds 1.50 electrons, and the two across it 1.17 each on average; N3's p orbital along the axis of Vzz holds 1.49 electrons, and the two across it 1.18 each on average. These counts move charge from anions to cations, so they compare only between sites with like neighbours, and to about 0.03 electron. In our tests such counts followed large changes of a gradient, but not always those of about 10%.", "The remaining notes are on the crystal's structure and ground state.", "Its volume ends 6% smaller than in the measured structure from which it began.", "The magnetic order is undecided, since the lowest states are too close to rank with confidence. The spins lie 8.6 Å or more apart and hardly couple, so they would be paramagnetic at all but the lowest temperatures.", "A distortion to a lower symmetry shifts atoms by up to 0.05 Å, which is averaged out in the structure that is given."]}, "run_times": {"this_property": ["r²SCAN+rVV10 single point with electric field gradients (48 atoms, 96 k-points, spin-polarised): 73 s on 16 vCPUs (AMD EPYC).", "r²SCAN+rVV10 single point (48 atoms, 96 k-points, spin-polarised): 77 s on 16 vCPUs (AMD EPYC).", "Together these used 40 vCPU-minutes."]}}